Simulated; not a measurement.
{"formula": "ZnTe", "space_group": "P6_3mc", "property": "point defect", "of": {"defect": "O on Te's site", "site": ["Te", "2b", "1/3", "2/3", 0.8438]}, "method": {"name": "HSE06 supercell at one k-point, with the atoms held where r²SCAN+rVV10 left them after a search in PBEsol, and corrected for its size", "program": "VASP 6.6.1, with our DFT code for the band gap and the permittivities, and pydefect 0.10.1 for the correction"}, "notes": ["Charges from +2 to −2 were calculated, in a supercell of 112 atoms whose images lie 11.4 Å apart. There, at one mean-value k-point, away from Γ, VASP relaxed 19 defect structures with PBEsol, and then, with r²SCAN+rVV10, the best at each charge that the defect held. A relaxation stops, often at its first step in the second functional, once it is predicted to gain under 4 meV more in the first or 8 meV in the second, and that gain is counted. One that runs out of steps may have up to 50 meV left. The size correction (after Kumagai and Oba) uses a static permittivity of 10.2 to 10.3 by axis. Of three sites it is on the one that is lowest at a charge of 0, by 0.00 and 0.01 eV in PBEsol. Its other charges were started only there, and on another site its levels may differ. Of the four sites that Te has, only three were calculated.", "An electron that might trap itself beside it wasn't sought. Only the nearest neighbours are listed, so longer bonds may be left out.", "The remaining notes are on the crystal's structure and ground state.", "A crystal with this formula and space group has been made, but this one began from another, predicted structure, and needn't have the same arrangement of atoms.", "The gap in r²SCAN+rVV10 is typically 20 to 30% too narrow, by our tests.", "With spin–orbit coupling a gap in r²SCAN+rVV10 is usually too narrow, so it needn't be nearer the real one than the gap without."], "caution": "Some of these results are doubtful; see the notes after them.", "values": {"host_band_gap_eV": 2.33, "stable_charges": [0, -1], "transition_levels": [{"charges": "0/-1", "above_valence_band_eV": 1.97, "below_conduction_band_eV": 0.35}]}, "structure": {"cell": {"a": 4.297, "c": 28.127}, "sites": [["Zn", "2a", 0, 0, 0], ["Zn", "2b", "1/3", "2/3", 0.1248], ["Zn", "2b", "1/3", "2/3", 0.3752], ["Zn", "2b", "1/3", "2/3", 0.7499], ["Te", "2a", 0, 0, 0.0936], ["Te", "2b", "1/3", "2/3", 0.2184], ["Te", "2b", "1/3", "2/3", 0.4687], ["Te", "2b", "1/3", "2/3", 0.8438]], "relaxed_in": "r²SCAN+rVV10", "starting_structure": "a guess, made by putting other elements into another crystal's structure, and relaxing or resizing it with learned potentials"}, "ground_state": {"method": "r²SCAN+rVV10", "program": "our DFT code", "energy_above_hull_meV_per_atom": 0, "magnetic_order": "none"}, "notes_on_the_results": {"notes": ["VASP then ran HSE06 on three of the defect's structures and on the perfect cell, with the atoms held. Those are the states that were stable in r²SCAN or might become so, and the hybrid hasn't tested any other charge. The valence-band top is the perfect cell's highest level, moved by r²SCAN's step from its k-point to the true top, and the gap of 2.3 eV is HSE06's by our DFT code. These values leave out spin–orbit coupling, which narrows the ground state's gap by 0.27 eV.", "As the Fermi level rises through the gap, the defect's charge goes from 0 to −1. (0/−1) lies 1.97 eV above the valence-band top and 0.35 eV below the conduction-band bottom. No positive state was found to be stable in the gap.", "Counting from the valence-band top, the study from r²SCAN+rVV10's energies, in the same gap, has (0/−1) at 1.81 eV; (−1/−2) at 2.16 eV.", "At a charge of 0, it has 4 Zn at 2.09 Å, where Te had 4 Zn at 2.64 Å. At a charge of −1, with one unpaired electron and 49% of the atoms' spin on five Zn, it has 4 Zn at 2.06 Å, where Te had 4 Zn at 2.64 Å.", "Another form of this crystal is 1 meV per atom lower, so this one may be unstable to a distortion that this supercell can't hold."], "on_the_method": {"known_error": "This sort of defect wasn't checked systematically, but donors' levels deeper than 0.1 eV were 0.3 eV from measured ones on average, and anion vacancies' 0.5 eV."}}, "run_times": {"this_property": ["Our DFT code, r²SCAN single point, 2 runs (16 atoms): 14 s (27 k-points) and 42 s (162 k-points) on 4 vCPUs (AMD EPYC).", "Our DFT code, r²SCAN single point with band energies (16 atoms, 27 k-points, bands at 32 k-points): 18 s on 16 vCPUs (AMD EPYC).", "Our DFT code, r²SCAN single point with band energies (16 atoms, 27 k-points, bands at 3 k-points): 12 s on 4 vCPUs (AMD EPYC).", "Our DFT code, HSE06 single point with band energies (16 atoms, 27 k-points, bands at 1 k-point): 2.3 min on 16 vCPUs (Intel Xeon).", "Our DFT code, r²SCAN single point with band energies (16 atoms, 49 k-points, bands at 4 k-points): 15 s on 4 vCPUs (Intel Xeon).", "Our DFT code, r²SCAN DFPT Γ-point phonons, permittivity and Born charges with their ground state (16 atoms, 49 k-points, 200-point k-mesh for the density and further k-points of its own for the field's response): 2.6 min on 16 vCPUs (Intel Xeon).", "pydefect, finite-size charge corrections, 18 runs: 2 to 4 s each on 4 vCPUs (AMD EPYC), summing to 52 s.", "Its runs, timed or not, include those on the perfect crystal, and the semilocal search for the defect's structures."]}}